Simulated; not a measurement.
{"formula": "Y4Si2O7S3", "space_group": "I4_1/amd", "property": "point defect", "of": {"defect": "P on Si's site"}, "method": {"name": "HSE06 supercell at one k-point, with the atoms held where r²SCAN left them after a search in PBEsol, and corrected for its size", "program": "VASP 6.6.1, with our DFT code for the band gap and the permittivities, and pydefect 0.10.1 for the correction"}, "notes": ["Charges from +1 to −1 were calculated, in a supercell of 64 atoms whose images lie 10.7 Å apart. There, at one mean-value k-point, away from Γ, VASP relaxed eleven defect structures with PBEsol, and then, with r²SCAN, the best at each charge that the defect held. A relaxation stops, often at its first step in the second functional, once it is predicted to gain under 4 meV more in the first or 8 meV in the second, and that gain is counted. One that runs out of steps may have up to 50 meV left. The size correction (after Kumagai and Oba) uses a static permittivity of 16.4 to 19.5 by axis.", "Only the nearest neighbours are listed, so longer bonds may be left out.", "The remaining notes are on the crystal's structure and ground state.", "The gap in r²SCAN is typically 20 to 30% too narrow, by our tests."], "caution": "Some of these results are doubtful; see the notes after them.", "structure": {"origin_choice": 2, "cell": {"a": 11.674, "c": 13.638}, "sites": [["Y", "16g", 0.1718, 0.4218, 0.875], ["Y", "16h", 0, 0.0136, 0.3409], ["Si", "16h", 0, 0.1249, 0.0961], ["O", "8e", 0, 0.25, 0.1482], ["O", "16h", 0, 0.0178, 0.1738], ["O", "32i", 0.1224, 0.1089, 0.0415], ["S", "4a", 0, 0.75, 0.125], ["S", "4b", 0, 0.25, 0.375], ["S", "16f", 0.3535, 0, 0]], "relaxed_in": "r²SCAN", "starting_structure": "a measured one from the Crystallography Open Database"}, "values": {"host_band_gap_eV": 3.53, "stable_charges": [1, -1], "transition_levels": [{"charges": "+1/-1", "above_valence_band_eV": 2.92, "below_conduction_band_eV": 0.61}]}, "ground_state": {"method": "r²SCAN", "program": "our DFT code", "energy_above_hull_meV_per_atom": 0, "magnetic_order": "none"}, "notes_on_the_results": {"notes": ["VASP then ran HSE06 on four of the defect's structures and on the perfect cell, with the atoms held. Those are the states that were stable in r²SCAN or might become so, and the hybrid hasn't tested any other charge. The valence-band top is the perfect cell's highest level, moved by r²SCAN's step from its k-point to the true top, and the gap of 3.5 eV is HSE06's by our DFT code.", "As the Fermi level rises through the gap, the defect's charge goes from +1 to −1. (+1/−1) lies 2.92 eV above the valence-band top and 0.61 eV below the conduction-band bottom. It takes more than one electron at once (negative U), and there the charge 0 lies 0.55 eV higher by a hydrogen-like estimate.", "Counting from the valence-band top, the study from r²SCAN's energies, in the same gap, has (+1/−1) at 2.83 eV.", "At a charge of +1, it has 4 O at 1.54 Å, where Si had 4 O at 1.63 Å. At a charge of −1, it has 4 O at 1.67 to 1.78 Å, where Si had 4 O at 1.63 Å, and lies 0.6 Å off the site.", "HSE06 often makes so wide a gap too narrow, by a few tenths of an eV or, in the widest, by over 2 eV, so levels may lie further from one edge or both than is given, and one just inside the true gap may be missed."], "on_the_method": {"known_error": "Twenty donors' levels were 0.13 eV from measured ones on average, but the eight deeper than 0.1 eV were 0.3 off and the worst 1.2."}}, "run_times": {"this_property": ["Our DFT code, r²SCAN single point (64 atoms, 16 k-points): 24 s on 4 vCPUs (Intel Xeon 6975P-C).", "Our DFT code, HSE06 single point with band energies (64 atoms, 16 k-points, bands at 1 k-point): 4.5 min on 32 vCPUs (AMD EPYC).", "Our DFT code, r²SCAN single point with band energies (64 atoms, 3×3×3 k-mesh, bands at 4 k-points): 14 s on 16 vCPUs (AMD EPYC).", "Our DFT code, r²SCAN DFPT Γ-point phonons, permittivity and Born charges with their ground state (64 atoms, 16 k-points, further k-points of its own for the field's response): 3.7 min on 16 vCPUs (AMD EPYC).", "pydefect, finite-size charge corrections, 15 runs: 2 to 3 s each on 4 vCPUs (AMD EPYC), summing to 33 s.", "Its runs, timed or not, include those on the perfect crystal, and the semilocal search for the defect's structures."]}}